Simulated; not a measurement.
{"material": "Ia-3 Lu₂O₃(110) on Pm-3m FeCo(110)", "what": "A dielectric film's permittivity, and the inverse capacitance of its ideal interface, calculated in r²SCAN+rVV10", "check_against_measurements": "The interface capacitance from this method failed its check against measurements, so it is only an ideal, abrupt interface's and shouldn't be taken for a real device's. On six measured capacitors it did worse than guessing, being about 60 m²/F too low for two of amorphous Al₂O₃, for which sapphire stood in, and from 7 too low to 9 too high for the others. The permittivities were far better than guessing, but also missed the bars that were set beforehand: the static one through a few crystals with soft modes, and the electronic one narrowly.", "cell": {"method": "Both lattices are from r²SCAN+rVV10 in VASP, and the electrode is strained to fit the film. This is the pair's smallest fit, whose faces needn't be those that would grow. The learned potential PET-MAD, with D3's dispersion, relaxed 32 placings and chose the endings and how the two lie. The potential has no spin, so it held the electrode rigid, with stand-ins for any Fe or Co. r²SCAN+rVV10 in our DFT code then relaxed the stack to 0.01 eV/Å, within any symmetry that it nearly had, and with the electrode's last 3 Å held where that potential left it. In DFT the electrode started as a ferromagnet. It wasn't searched for unstable modes, and nothing tests whether the two would react.", "film": {"bulk_lattice_lengths_A": [10.239, 10.239, 10.239], "atoms": 140, "thickness_between_outer_atoms_A": 24.3, "plane_at_the_interface_before_relaxing": "4 O and 3 Lu"}, "electrode": {"bulk_lattice_lengths_A": [2.828, 2.828, 2.828], "atoms": 60, "thickness_between_outer_atoms_A": 8.1, "plane_at_the_interface_before_relaxing": "6 Fe and 6 Co", "strain_in_the_plane": "+4.5% and +4.5%"}, "shortest_distance_across": "1.95 Å, from the electrode's Co to the film's O"}, "definitions": "The permittivity is along the film's normal. For a film of thickness t, 1/C per area is t/(ε ε₀) plus this one interface's inverse capacitance, and a capacitor's other interface adds its own. t counts from where the film would begin if all its atoms had the density of its middle, and each Å by which that plane is moved into the film adds 11.29/ε m²/F. A negative value only means that the film acts thinner than t. The added oxide thickness is the same quantity in Å of SiO₂. The electrode's imperfect screening is included. A small part of that, the Fermi level's rise within its bands, was worked out from its levels outside the program. Here t counts from 1.04 Å above the electrode's highest atom. Our DFT code's own output counts t from the input's dielectric_boundary, midway between the two sides, and lacks that small part, so it prints another value.", "with_relaxed_ions": {"method": "r²SCAN+rVV10, with electrons drawn in by a charged sheet over the film. The ions relax in its field, at 0 K, with the film free along its normal and in shear but clamped in its plane. Constant forces cancel those that the first relaxation left.", "program": "our DFT code", "no_value": "It ran out of memory."}, "with_frozen_ions": {"method": "r²SCAN+rVV10, on 3×3 k-points with 0.15 eV of Gaussian smearing. A charged sheet over the film draws in 3×10¹² electrons per cm², and the values come from a straight line through the potential's change in the film. The ions are frozen.", "program": "Our DFT code (PAW, 500 eV)", "known_error": "The permittivity was 5% too high on average, against 36 measured crystals. This inverse capacitance wasn't compared with measurements. A k-mesh twice as fine moved it by up to 0.3 m²/F on ten electrodes. VASP repeated it within 0.5 on five of the six stacks that had a value in both codes.", "moment_of_the_cell_bohr_magnetons": 143.5, "errors_from_the_lines_bend_and_any_leak_alone": {"permittivity": 0.004, "inverse_capacitance_m2_per_F": 0.04}, "electronic_permittivity": 3.93, "inverse_interface_capacitance_m2_per_F": -0.3, "added_oxide_thickness_A": -0.1}, "bulk_crystal": {"method": "The dielectric response of the film's bulk crystal in r²SCAN+rVV10, along the film's normal, at 0 K and in a fixed cell", "program": "our DFT code", "known_error": "Against measurements, the electronic value was 5% too high on average (41 crystals). The static one was a median of 5% off (43), but up to 60% too high where a mode is soft, and over three times too high in rutile.", "pressure_at_this_lattice_GPa": 4.4, "static_permittivity": 11.8, "electronic_permittivity": 3.94}, "structure": {"about": "As relaxed above. The first 140 atoms are the film's.", "cell_in_the_plane_A": [[8.868, 0.0], [-2.956, 8.36]], "symbols": "Lu O O O Lu Lu O O O Lu O Lu O O Lu Lu O O Lu O Lu O O O Lu Lu O O O Lu O Lu O O Lu Lu O O Lu O Lu O O O Lu Lu O O O Lu O Lu O O Lu Lu O O Lu O Lu O O O Lu Lu O O O Lu O Lu O O Lu Lu O O Lu O Lu O O O Lu Lu O O O Lu O Lu O O Lu Lu O O Lu O Lu O O O Lu Lu O O O Lu O Lu O O Lu Lu O O Lu O Lu O O O Lu Lu O O O Lu O Lu O O Lu Lu O O Lu O Fe Co Fe Co Fe Co Fe Co Fe Co Fe Co Fe Co Fe Co Fe Co Fe Co Fe Co Fe Co Fe Co Fe Co Fe Co Fe Co Fe Co Fe Co Fe Co Fe Co Fe Co Fe Co Fe Co Fe Co Fe Co Fe Co Fe Co Fe Co Fe Co Fe Co", "positions_A": "8.50 1.03 40.01; 3.19 3.81 40.07; -0.03 5.19 40.06; 1.78 1.04 40.00; -0.77 7.25 39.80; 5.13 3.10 39.78; 1.28 7.61 39.68; 5.83 7.39 39.71; 6.40 1.40 39.87; 2.07 5.57 39.61; 6.09 4.35 38.45; 2.21 2.45 38.47; 8.78 2.24 38.32; 3.41 6.62 38.17; 2.44 8.57 38.22; 8.28 4.41 38.13; 4.34 2.20 38.05; -1.08 6.55 37.81; 5.51 6.39 37.84; 1.58 4.51 37.80; 5.55 3.23 36.48; 1.38 7.58 36.44; 1.92 1.51 36.46; 6.39 1.15 36.36; 8.51 1.57 36.24; 2.57 5.76 36.26; 5.85 7.79 36.17; 7.64 3.68 36.10; 4.70 5.19 36.09; -0.74 7.72 36.01; 1.73 4.43 34.76; 5.18 0.39 34.70; 4.59 2.59 34.66; 7.54 6.21 34.51; 2.40 2.35 34.44; 5.36 6.51 34.42; 3.17 6.83 34.35; 9.08 2.09 34.18; -0.38 4.29 34.18; 3.05 0.26 34.10; 2.59 5.34 32.84; 6.00 7.83 32.75; 6.00 0.99 32.75; 4.85 5.25 32.67; 5.15 3.09 32.59; -0.75 7.30 32.59; 7.28 3.53 32.50; 2.89 3.19 32.44; 0.47 5.48 32.42; 8.12 1.43 32.34; 0.21 8.53 31.08; 5.16 6.65 31.00; 2.89 6.46 30.99; 0.47 2.48 30.84; 8.31 4.43 30.75; 5.35 0.25 30.75; 7.28 6.39 30.67; 4.86 2.40 30.51; 2.59 2.21 30.51; 7.54 0.33 30.42; -0.36 7.43 29.16; 7.29 3.38 29.08; 4.86 5.66 29.07; 0.47 5.33 29.00; 2.60 5.76 28.91; 8.50 1.57 28.91; 2.90 3.61 28.83; 1.76 7.86 28.76; 1.75 1.03 28.75; 5.16 3.52 28.66; 4.70 8.61 27.40; 8.13 4.57 27.32; -1.32 6.77 27.31; 4.58 2.02 27.16; 5.36 6.52 27.08; 2.40 2.34 27.07; 0.21 2.66 26.99; 3.16 6.27 26.84; 2.58 8.47 26.83; 6.01 4.43 26.75; 8.50 1.16 25.48; 3.04 3.65 25.40; 0.09 5.17 25.39; 1.90 1.07 25.32; -0.75 7.28 25.24; 5.16 3.11 25.23; 1.37 7.71 25.15; 5.85 7.37 25.09; 6.38 1.30 25.07; 2.21 5.61 24.99; 6.13 4.35 23.72; 2.20 2.47 23.65; 8.80 2.27 23.62; 3.43 6.66 23.49; 5.36 0.25 23.39; -0.55 4.43 23.40; 4.33 2.20 23.31; -1.05 6.58 23.17; 5.55 6.39 23.16; 1.63 4.51 23.07; 5.55 3.25 21.80; 1.38 7.56 21.73; 1.91 1.49 21.71; 6.39 1.15 21.64; 8.52 1.58 21.54; 2.59 5.75 21.56; 5.87 7.80 21.49; 7.68 3.68 21.39; 4.71 5.21 21.40; -0.74 7.70 21.31; 1.75 4.44 20.03; 5.16 0.40 19.96; 4.62 2.59 19.94; 7.54 6.20 19.80; 2.42 2.34 19.74; 5.36 6.53 19.76; 3.17 6.85 19.63; 9.09 2.09 19.45; -0.35 4.29 19.48; 0.08 8.60 19.44; 2.61 5.37 18.11; 5.98 7.84 18.05; 6.01 1.01 18.03; 4.86 5.25 18.03; 5.22 3.12 17.84; -0.77 7.30 17.85; 7.34 3.54 17.74; 2.95 3.24 17.77; 0.48 5.51 17.69; 8.13 1.43 17.54; 0.25 8.70 16.66; 5.14 6.67 16.40; 2.96 6.42 16.21; 0.52 2.45 16.04; -0.49 4.46 16.08; 2.32 8.52 16.11; 7.18 6.28 15.91; 4.98 2.45 15.73; 2.66 2.21 15.98; 7.49 0.30 15.76; 6.16 6.18 6.00; 4.68 4.09 6.00; 6.16 4.09 7.90; 4.68 6.18 7.90; 6.14 6.18 9.88; 4.68 4.09 9.85; 6.12 4.09 11.80; 4.69 6.19 11.92; 6.37 6.07 13.86; 4.67 4.15 13.78; 6.16 2.00 6.00; 1.73 8.27 6.00; 3.20 8.27 7.90; 4.68 2.00 7.90; 6.20 1.99 9.85; 1.75 8.27 9.84; 3.26 8.26 11.84; 4.76 2.01 11.74; 6.06 2.12 13.90; 1.65 8.26 13.49; 3.20 6.18 6.00; 1.73 4.09 6.00; 3.20 4.09 7.90; 1.73 6.18 7.90; 3.24 6.18 9.88; 1.74 4.09 9.84; 3.23 4.13 11.82; 1.76 6.17 11.78; 3.02 6.16 14.09; 1.72 4.09 13.62; 3.20 2.00 6.00; -1.23 8.27 6.00; 0.25 8.27 7.90; 1.73 2.00 7.90; 3.20 2.00 9.86; -1.27 8.27 9.84; 0.21 8.25 11.71; 1.64 1.99 11.75; 3.20 1.95 13.40; -1.14 8.33 13.68; 0.25 6.18 6.00; -1.23 4.09 6.00; 0.25 4.09 7.90; -1.23 6.18 7.90; 0.26 6.17 9.85; -1.24 4.10 9.84; 0.27 4.07 11.74; -1.24 6.18 11.78; 0.31 6.17 13.63; -1.21 4.06 13.51; 0.25 2.00 6.00; 4.68 8.27 6.00; -2.71 8.27 7.90; 7.64 2.00 7.90; 0.21 1.99 9.85; 4.69 8.26 9.87; -2.75 8.27 11.91; 7.63 1.98 11.86; 0.28 2.09 13.98; 4.63 8.35 13.83"}, "run_times": ["structure search with the learned potential PET-MAD and D3 (200 atoms): 339 s on 16 vCPUs (Intel Xeon).", "r²SCAN+rVV10 relaxation of the stack in our DFT code (200 atoms): 7,020 s on 60 vCPUs (Intel Xeon).", "r²SCAN+rVV10 gating of the stack with frozen ions in our DFT code (200 atoms): 2,865 s on 60 vCPUs (Intel Xeon).", "r²SCAN+rVV10 gating of the stack in our DFT code, with no result: 5,564 s on 60 vCPUs (Intel Xeon).", "r²SCAN+rVV10 dielectric response of the bulk crystal in our DFT code (40 atoms): 186 s on 32 vCPUs (AMD EPYC)."]}